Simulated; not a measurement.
{"formula": "BaCu5Si2", "space_group": "Immm", "property": "optical response and colour of a metal", "method": {"name": "r²SCAN", "program": "dft", "known_error": "In our tests on 21 metals, its reflectance near 633 nm missed the measured one by 4 percentage points in the median, but by 19 to 28 in copper, TiN and AuAl₂, and in an earlier test by 38 in VN."}, "notes": ["The spectrum is that of independent particles, without local fields or spin–orbit coupling. The free electrons' damping isn't calculated, but taken as 0.1 eV. The transitions between bands are smeared by 0.1 eV, and their lifetimes, which would smooth peaks and dips, are left out.", "A reflectance is a flat surface's at normal incidence, and the colour is that of its mirror reflection in daylight. They and ε are means over polarisations. The film is free-standing and has that mean ε, and the sunlight is AM1.5G. The sphere is far smaller than the wavelength, and a value for a range is a mean over photon energy. The dip is the lowest clear local minimum from 390 to 750 nm, and its place is only rough.", "r²SCAN puts the filled d bands of Cu too high, so any transitions from them begin too low, in a true metal by some tenths of an eV.", "The lowest plasmon is taken as the first energy at which ε₁ rises through zero with an ε₂ under 2, or under 5 if that zero is sharp. The strongest peak of energy loss can lie far higher. Over 8 eV ε₁ often grazes zero, so the plasmon can be many eV wide, and another zero could have counted. Its energy hasn't been tested against measurement."], "structure": {"cell": {"a": 4.055, "b": 6.799, "c": 10.04}, "sites": [["Ba", "2a", 0, 0, 0], ["Cu", "2d", 0.5, 0, 0.5], ["Cu", "8l", 0, 0.1784, 0.3171], ["Si", "4j", 0.5, 0, 0.2701]], "relaxed_in": "r²SCAN", "starting_structure": "a calculated one from the Alexandria database"}, "values": {"unscreened_plasma_energy_of_free_electrons_eV": 4.67, "least_unscreened_plasma_energy_over_polarisations_eV": 2.84, "polarisation_of_plasmon_and_onset": "along a", "lowest_plasmon_eV": 12.25, "interband_onset_eV": null, "reflectance_percent": {"450 nm": 41, "550 nm": 42, "633 nm": 46, "650 nm": 47}, "permittivity_at_633_nm": {"ε1": 3.3, "ε2": 10}, "dip_in_reflectance": {"wavelength_nm": 510, "reflectance_percent": 38}, "interband_ε2": {"0.5 eV": 51, "0.75 eV": 25, "1 eV": 14, "1.25 eV": 9.9, "1.5 eV": 8.5, "2 eV": 10, "3 eV": 11, "5 eV": 6.0}, "colour_CIELAB": {"L*": 71, "a*": 4, "b*": 1, "C*": 4}, "sunlight_absorbed_by_an_opaque_piece_percent": 45, "daylight_through_a_10_nm_film_percent": 36, "width_of_hyperbolic_range_eV": 0.5, "absorption_of_a_small_sphere_in_water_um2_per_um3": {"400 to 700 nm": 20, "700 to 1350 nm": 7.3}, "mean_interband_ε2_from_800_to_2500_nm": 19}, "ground_state": {"method": "r²SCAN", "program": "dft", "energy_above_hull_meV_per_atom": 89, "magnetic_order": "none"}, "notes_on_the_results": {"notes": ["The free electrons' plasma energy is 4.67 eV (5.7 along a, 5.0 along b and 2.8 along c). The plasmon is given for light polarised along a, where the crystal conducts best. That polarisation's ε₁ first rises through zero at 2.36 eV, but with an ε₂ of 5.6 that is too damped to count as a plasmon. The lowest zero that is sharp, or has little loss, is the plasmon at 12.25 eV.", "Up to 8 eV, the mean ε₂ of the transitions between bands has a local peak of 12 at 3.2 eV. For light polarised along a, the ε₂ of the transitions between bands is already over 1 at 0.3 eV, the lowest energy that is looked at, so no onset is given. A clear window, in which it stays under 1 just above the plasmon, is looked for only where the plasmon lies under 5 eV.", "At 633 nm, by axis, ε is −3.6 + 6.4i along a, −0.77 + 7.3i along b and 14 + 17i along c. Depending on the polarisation, it reflects 51% along a, 39% along b and 46% along c, a contrast of 11 points by the unrounded values.", "Between 0.5 and 5 eV, a small sphere of it in water absorbs with its most prominent peak at 2.28 eV, where its cross-section for each volume is 21 μm² per μm³ and ε is −1.2 + 6.1i for the polarisation that absorbs most. By 5 eV that cross-section has risen further, to 72. The sphere's plasmon needs ε₁ near −3.5 and a small ε₂.", "From 1.28 eV to 1.78 eV the crystal is hyperbolic: ε₁ is negative for one polarisation and positive for another, and in both larger in size than ε₂. The loss matters least at 1.52 eV, where ε is −13 + 8.5i along a, −7.2 + 8.9i along b and 13 + 9.9i along c. Its lower end is set by the positive ε₁, and just beyond it ε is 9.6 + 9.6i along c. Its upper end is set by the negative ε₁, and just beyond it ε is −6.7 + 6.7i along a."]}, "run_times": {"this_property": ["r²SCAN single point with independent-particle optics (8 atoms, 540 k-points, 270-point k-mesh for the optics, 105 bands, k·p interpolation between the k-points): 1.8 min on 4 vCPUs (AMD EPYC)."]}}